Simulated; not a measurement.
{"formula": "Cd2SeS", "space_group": "P-4m2", "property": "point defect", "of": {"defect": "Cd vacancy"}, "method": {"name": "r²SCAN+rVV10 supercell at one k-point, searched from several starting structures in PBEsol, corrected for its size, and set against HSE06's band edges", "program": "VASP 6.6.1, with our DFT code for the band edges and the permittivity, and pydefect 0.10.1 for the correction", "known_error": "This sort of defect wasn't checked systematically, but donors' levels deeper than 0.1 eV were 0.4 eV from measured ones on average, and anion vacancies' 0.6 eV, and localised holes were up to 0.8 eV too deep; formation energies were 0.5 eV off for Schottky and Frenkel pairs, nearly all in halides, and a like calculation of neutral oxygen vacancies was 0.8 eV off."}, "notes": ["Charges from +4 to −2 were calculated, in a supercell of 48 atoms whose images lie 11.2 Å apart. There, at one mean-value k-point, away from Γ, VASP relaxed 31 defect structures with PBEsol, and then, with r²SCAN+rVV10, the best at each charge that the defect held. A relaxation stops, often at its first step in the second functional, once it is predicted to gain under 4 meV more in the first or 8 meV in the second, and that gain is counted. One that runs out of steps may have up to 50 meV left. The size correction (after Kumagai and Oba) uses a static permittivity of 9.4.", "At a charge of 0 or above, the vacancy's holes can bond the anions around it in many ways. So further starting structures brought those anions together, or moved one towards the empty site. The most promising new structures, if any, were also relaxed in r²SCAN+rVV10, and count where it finds them clearly lower. A still lower one isn't ruled out.", "The remaining notes are on the crystal's structure and ground state.", "The gap in r²SCAN+rVV10 is typically 20 to 30% too narrow, by our tests."], "caution": "Some of these results are doubtful; see the notes after them.", "structure": {"cell": {"a": 4.226, "c": 5.973}, "sites": [["Cd", "2g", 0, 0.5, 0.2621], ["Se", "1a", 0, 0, 0], ["S", "1c", 0.5, 0.5, 0.5]], "relaxed_in": "r²SCAN+rVV10", "starting_structure": "a calculated one from the Open Quantum Materials Database"}, "values": {"host_band_gap_eV": 1.76, "stable_charges": [2, 0, -1, -2], "transition_levels": [{"charges": "+2/0", "above_valence_band_eV": 0.37, "below_conduction_band_eV": 1.39}, {"charges": "0/-1", "above_valence_band_eV": null, "below_conduction_band_eV": null}, {"charges": "-1/-2", "above_valence_band_eV": 1.13, "below_conduction_band_eV": 0.63, "kind": "hole localised at the defect"}], "formation_energy_with_fermi_level_at_valence_band_top_eV": {"+4": 2.31, "+2": 1.56, "+1": 2.5, "0": 2.31, "-1": 2.78, "-2": 3.9}, "formation_energy_with_fermi_level_in_mid_gap_eV": 1.9, "growth_for_these_energies": {"favours_the_defect": "most", "chemical_potentials_from_elements_at_0_K_eV": {"Cd": -1.45}, "in_equilibrium_with": ["the phases into which the crystal would decompose, in its place", "elemental Se", "solid CdSe from the Materials Project"]}, "opposite_growth": {"chemical_potentials_from_elements_at_0_K_eV": {"Cd": 0.0}, "in_equilibrium_with": ["the phases into which the crystal would decompose, in its place", "elemental Cd"], "adds_to_formation_energy_eV": 1.45}, "unpaired_electrons": {"+2": 0, "0": 0, "-1": 1, "-2": 0}, "capture_of_a_carrier": {"charge_before": -1, "captures": "electron", "zero_phonon_line_eV": 0.63, "relaxation_energy_eV": 0.52, "mean_phonon_energy_meV": 14, "huang_rhys_factor": 36.8, "classical_barrier_to_nonradiative_capture_eV": 0.01, "emission_peak_if_radiative_eV": null, "emission_width_at_300_K_eV": null}}, "ground_state": {"method": "r²SCAN+rVV10", "program": "our DFT code", "energy_above_hull_meV_per_atom": 7, "magnetic_order": "none"}, "notes_on_the_results": {"notes": ["Aligned by the mean electrostatic potential, HSE06's valence-band top lies 0.31 eV below r²SCAN+rVV10's, and its conduction-band bottom 0.25 eV above r²SCAN+rVV10's, whose gap is 1.20 eV with the supercell's settings. Unless it is said below, a deep level stays put while those edges move, so its depth changes by that edge's shift.", "The level (+2/0) takes more than one electron at once (negative U), and there the charge +1 lies 0.57 eV higher. The level (0/−1) isn't settled, since if the localised hole comes out too deep, it comes out too near the valence band. The crossing (0/−2) doesn't depend on that, and lies 0.80 eV above the valence-band top. At the level (−1/−2) the hole is localised on a single Se (one with 3 Cd neighbours). Its energy is taken from the orbital that it empties, in the distorted cell with that orbital filled, since r²SCAN would spread it out, and moves with the valence-band top from r²SCAN to HSE06.", "At a charge of −2, its 2 nearest S (at first 2.55 Å away) move about 0.1 Å inwards, and its 2 nearest Se (at first 2.63 Å away) move about 0.3 Å inwards. At a charge of 0, its 2 nearest S (at first 2.55 Å away) move about 0.15 Å inwards, and its 2 nearest Se (at first 2.63 Å away) move about 0.7 Å inwards, and two Se have formed a bond of 2.42 Å. At a charge of +2, one Se atom nearby moves 3.2 Å, into the empty site, and then has 2 S at 2.50 Å and 1 Se at 2.51 Å. At a charge of −1 the defect has the localised hole. 66% of its orbital is on one Se, with 7% on another Se nearby. The first Se's 3 bonds to Cd, of 2.59 Å, lengthen by 0.08 Å. The Se moves 0.47 Å relative to those neighbours.", "At a charge of +4 it or the atoms near it can rearrange, but the best such structure that was found misses being stable by 0.75 eV where it comes nearest: one Se atom nearby moves 2.2 Å, into the empty site, and then has 1 S at 2.25 Å and 1 Se at 2.28 Å, while one other Se atom moves 2.1 Å towards the site, and 4 atoms have between them formed 2 S–Se bonds of 2.26 Å and 1 Se–Se bond of 2.28 Å.", "These energies put the crystal 7 meV per atom above its competing phases of other formulas, which is within the functional's error, so it is taken as level with them, which narrows the chemical potentials' range or fixes them.", "At a charge of −1 the defect can capture an electron from the conduction-band bottom, which frees 0.63 eV. The atoms then move, by 6.9 amu^½ Å in mass-weighted distance, and give 0.52 eV to phonons, so the emission peaks at 0.11 eV. Of that relaxation, 0.12 eV is the correction for the cell's size, mostly for the ions' polarisation beyond it. The motion and its forces are only those within the cell. By the forces that set off that motion, the phonons' mean energy is 14 meV, and so the Huang–Rhys factor is 37. That makes the band 0.20 eV wide at half its height in the cold, and 0.39 eV at 300 K. The two states' parabolas cross 0.01 eV up, which is the classical barrier to capture without light. Any error in HSE06's gap passes into these energies. Stiff modes rule the phonons' mean energy, so the Huang–Rhys factor is a lower bound. By these energies so much of what the capture frees goes to phonons that it would hardly give light, so its peak and width are only for information. In our tests in GaN, this method's emission peaks were 0.15 to 0.9 eV too low.", "These numbers aren't settled, and are only for information. Counted from the valence-band top, the runs put the level (0/−1) at 0.47 eV.", "The size correction reaches 2.1 eV, so the energy at a charge of +4 is less sure. At a charge of +2 it has in effect become Se on Cd's site beside a vacancy of Se. No barrier to that change was calculated, so a plain vacancy may persist, with other levels. Only the nearest neighbours are listed, so longer bonds may be left out."]}, "run_times": {"this_property": ["Our DFT code, r²SCAN single point, 2 runs (4 atoms): 4 s (96 k-points) and 8 s (392 k-points) on 4 vCPUs (AMD EPYC).", "Our DFT code, r²SCAN single point with band energies, 2 runs (4 atoms, 96 k-points): 6 s (bands at 3 k-points) and 7 s (bands at 78 k-points) on 4 vCPUs (AMD EPYC).", "Our DFT code, HSE06 single point with band energies (4 atoms, 245 k-points, bands at 1 k-point): 75 s on 16 vCPUs (Intel Xeon).", "Our DFT code, r²SCAN single point with band energies (4 atoms, 245 k-points, bands at 4 k-points): 10 s on 4 vCPUs (Intel Xeon).", "Our DFT code, r²SCAN DFPT Γ-point phonons, permittivity and Born charges with their ground state (4 atoms, 216 k-points, 1,000-point k-mesh for the density and further k-points of its own for the field's response): 3.3 min on 4 vCPUs (Intel Xeon).", "pydefect, finite-size charge corrections, 35 runs: 2 to 4 s each on 4 vCPUs, summing to 79 s.", "Its runs, timed or not, include those on the perfect crystal, and any on an element, but not those behind its hull of competing phases."]}}